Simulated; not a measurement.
{"formula": "Pd5Cu2Au", "space_group": "I4/mmm", "property": "Bader charges", "method": {"name": "r²SCAN, with Bader's analysis of the density", "program": "our DFT code", "known_error": "In our tests on over 100 crystals, our DFT code's and VASP's mean charges of an element differed by 0.01 e in the median, and by about 0.3 e at most, in perchlorates, where our DFT code's match a calculation with all the electrons."}, "notes": ["A Bader charge is not an oxidation state: in a salt it's usually smaller, and in an alloy it also counts how the atoms share the space.", "Our own script averages the atoms' charges, and gives any maximum of the density on a bond between two like atoms of a non-metal or metalloid to those atoms.", "Electrons between the atoms, as in an electride, count as an atom's unless the density has a maximum there.", "The values leave out spin–orbit coupling."], "values": {"mean_charges_e": {"Pd": -0.09, "Cu": 0.35, "Au": -0.25}, "mean_basin_volumes_Å3": {"Pd": 15.2, "Cu": 11.1, "Au": 17.1}}, "structure": {"cell": {"a": 5.441, "c": 7.813}, "sites": [["Pd", "2a", 0, 0, 0], ["Pd", "8f", 0.25, 0.25, 0.25], ["Cu", "4c", 0, 0.5, 0], ["Au", "2b", 0, 0, 0.5]], "relaxed_in": "r²SCAN", "starting_structure": "a calculated one from the Alexandria database"}, "ground_state": {"method": "r²SCAN", "program": "our DFT code", "energy_above_hull_meV_per_atom": 19, "magnetic_order": "none"}, "run_times": {"this_property": ["Our DFT code, r²SCAN single point with Bader charges (8 atoms, 9×9×9 k-mesh): 20 s on 4 vCPUs (AMD EPYC)."]}}